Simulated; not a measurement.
{"formula": "Fr2VAs2", "space_group": "Ibam", "property": "relaxed structure and formation energy", "method": {"name": "r²SCAN+rVV10", "program": "dft", "known_error": "On compounds with a large volume per atom in our tests, it missed measured formation enthalpies by 0.06 eV per atom and volumes by 1.7% on average."}, "notes": ["DFT took every step of the relaxation. No distortion of lower symmetry was looked for, except any that an order of spins or orbitals brings, so the crystal may be unstable against one.", "The values with spin–orbit coupling rest on a further run, with no atom moved and the spins started along c. All the others leave it out.", "The hull is built from a list of measured and predicted phases of these elements, in the same method. Most of those were relaxed by a learned potential and then loosely by DFT, which in a few left the potential's cell as it was.", "Our list of phases has no other structure of this formula, so none was compared.", "Nearly all the compounds of Fr from which the hull is built are copies of like elements' compounds, so a missing competing phase is likelier than usual.", "Francium has no stable isotope, so this crystal is radioactive.", "Its gap is called direct or indirect in the zone of the magnetic cell, which is twice as large as the crystal's primitive cell and folds its bands.", "r²SCAN+rVV10 can choose the wrong magnetic order, or give one to a crystal that really has none."], "caution": "Some of these results are doubtful; see the notes after them.", "structure": {"cell": {"a": 7.853, "b": 14.708, "c": 6.371}, "sites": [["Fr", "8j", 0.155, 0.344, 0], ["V", "4a", 0, 0, 0.25], ["As", "8j", 0.1639, 0.0879, 0]], "relaxed_in": "r²SCAN+rVV10", "before_relaxation": {"source": "a guess, made by putting other elements into another crystal's structure, with its cell estimated from like compounds, by learned potentials and a fit to DFT's volumes", "space_group": "Ibam", "cell": {"a": 8.066, "b": 14.837, "c": 6.475}, "sites": [["Fr", "8j", 0.1552, 0.3473, 0], ["V", "4a", 0, 0, 0.25], ["As", "8j", 0.1616, 0.0889, 0]]}}, "values": {"formation_energy_eV_per_atom": -0.616, "energy_above_hull_meV_per_atom": 0, "band_gap_eV": 0.16, "gap_is_direct": true, "least_direct_gap_eV": 0.16, "density_g_per_cm3": 5.84, "volume_Å3_per_atom": 36.79, "magnetic_order": "antiferromagnetic", "kind_of_order_is_decided_in_this_method": false, "net_moment_μB_per_formula_unit": 0.0, "formation_energy_with_spin_orbit_eV_per_atom": -0.622, "band_gap_with_spin_orbit_eV": 0.19, "dimensions_of_bonding": 3, "is_polar": false, "nearest_neighbours_Å": {"V–As": 2.42, "Fr–As": 3.63}, "neighbours": {"Fr": "6 As at 3.63 to 4.12 Å, 2 V at 3.89 Å and 2 Fr at 4.01 Å", "V": "4 As at 2.42 Å and 2 V at 3.19 Å [VAs₄ tetrahedron, angles 98 to 116°]", "As": "2 V at 2.42 Å (82° apart) and 6 Fr at 3.63 to 4.12 Å"}, "lowest_mixture_of_other_formulas": [{"formula": "Fr5As4", "space_group": "C2/m", "share_of_atoms": 0.72, "formation_energy_eV_per_atom": -0.545, "structure_is_by_analogy": true}, {"formula": "V3As", "space_group": "Pm-3n", "share_of_atoms": 0.224, "formation_energy_eV_per_atom": -0.55, "structure_is_from": "the Materials Project"}, {"formula": "V4As3", "space_group": "C2/m", "share_of_atoms": 0.056, "formation_energy_eV_per_atom": -0.642, "structure_is_from": "the Materials Project"}], "energy_above_that_mixture_meV_per_atom": -64}, "notes_on_the_results": {"notes": ["Through its 4 As, V shares edges with 2 V. That count leaves out Fr.", "The formation energy is relative to bcc Fr (a calculated form, as the solid has never been made), bcc V and grey As.", "The relaxed crystal is itself among the listed phases, one built by analogy with a form of Cs₂VAs₂.", "The magnetic order is undecided, since the lowest states are too close to rank with confidence.", "Spin–orbit coupling changes the gap by at most a third, and on average narrows the direct gaps by under a third of the least one, so the bands are taken not to be inverted by it. Its band edges weren't searched for again with spin–orbit coupling, so its gap with that may be too wide.", "Calculated moments can open a gap as narrow as this crystal's in one that is really a metal, as r²SCAN's do in TaSe₂, though a real gap may also be wider."]}, "run_times": {"relaxation_and_ground_state": ["r²SCAN+rVV10 single point, 2 runs (10 atoms): 46 s (135 k-points, light settings) and 2.6 min (32 k-points, spin-polarised) on 4 vCPUs (Intel Xeon).", "r²SCAN+rVV10 single point, 11 runs (spin-polarised): from 23 s (10 atoms, 135 k-points, light settings) to 14 min (20 atoms, 64 k-points, light settings) on 16 vCPUs (Intel Xeon), summing to 51 min.", "r²SCAN+rVV10 relaxation, 4 runs (spin-polarised): from 2.0 min (10 atoms, 256 k-points, 2 steps) to 5.2 min (10 atoms, 48 k-points, 9 steps) on 16 vCPUs (Intel Xeon), summing to 13 min.", "r²SCAN+rVV10 single point with band energies, 3 runs (20 atoms, spin-polarised): from 71 s (128 k-points, bands at 10 k-points) to 15 min (128 k-points, bands at 78 k-points) on 16 vCPUs, summing to 17 min.", "r²SCAN+rVV10+SOC single point with band energies (20 atoms, 25 k-points, bands at 8 k-points): 12 min on 16 vCPUs (Intel Xeon).", "Together these used 25 vCPU-hours."]}}